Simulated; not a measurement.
{"formula": "Sc3IrO7", "space_group": "C222_1", "property": "band gap and magnetic moments under pressure", "method": {"name": "r²SCAN, from cells of slightly less and more volume with the shape and atoms relaxed, at 0 K", "program": "dft", "known_error": "In our tests of r²SCAN on nine mostly stiff crystals without moments, the gap's dE/d ln V was on average 1.0 eV from the measured one and its dE/dP 7 meV per GPa, though a soft crystal's error per GPa can be many times that, and those tests say nothing of a magnet's slopes."}, "notes": ["The slopes leave out spin–orbit coupling, which can change them.", "The remaining notes are on the crystal's structure and ground state.", "The magnetic orders were compared without spin–orbit coupling, which is strong on Ir, and can change which is lowest.", "r²SCAN can choose the wrong magnetic order, or give one to a crystal that really has none."], "caution": "Some of these results are doubtful; see the notes after them.", "values": {"gap_slope_with_pressure_meV_per_GPa": 0.1, "gap_slope_with_log_volume_eV": -0.01, "least_direct_gap_slope_with_log_volume_eV": -0.21, "log_moment_slope_with_log_volume": 0.01, "hydrostatic_bulk_modulus_GPa": 169}, "structure": {"cell": {"a": 7.155, "b": 9.945, "c": 6.954}, "sites": [["Sc", "4a", 0.034, 0, 0], ["Sc", "8c", 0.2325, 0.2648, 0.7546], ["Ir", "4a", 0.5014, 0, 0], ["O", "4b", 0, 0.1316, 0.25], ["O", "4b", 0, 0.5849, 0.25], ["O", "4b", 0, 0.8605, 0.25], ["O", "8c", 0.1943, 0.3695, 0.0352], ["O", "8c", 0.2104, 0.3756, 0.4725]], "relaxed_in": "r²SCAN", "starting_structure": "a calculated one from the Alexandria database"}, "ground_state": {"method": "r²SCAN", "program": "dft", "energy_above_hull_meV_per_atom": 62, "band_gap_eV": 0.43, "band_gap_with_spin_orbit_eV": 0.34, "magnetic_order": "antiferromagnetic"}, "notes_on_the_results": {"notes": ["With 2% less and more volume (steps of 0.02 in ln V), and the shape and atoms relaxed, in the same magnetic order, the pressure changes by +3.50 and −3.25 GPa, which is a bulk modulus of 169 GPa. Each 1% of volume changes a by 0.51%, b by 0.30% and c by 0.19%.", "The r²SCAN gap changes by +2 meV when squeezed and by +1 meV when stretched, so dE/d ln V is −0.01 eV and dE/dP is 0.1 meV per GPa. The two sides differ, so that slope is rough.", "The least direct gap changes by +5 meV when squeezed and by −4 meV when stretched, so its dE/d ln V is −0.21 eV and its dE/dP is 1.3 meV per GPa.", "The integral of the spin density's size, which is 0.17 μB per atom, changes by −0.07% when squeezed and by −0.01% when stretched, so d ln m/d ln V is 0.01.", "In this method a strain lowers the structure's energy, so it is mechanically unstable, and these results are for it with its symmetry kept.", "A slope of under 1 eV in the volume is within the method's error, so even its sign is unsure.", "The remaining notes are on the crystal's structure and ground state.", "The ground state's band edges weren't searched for again with spin–orbit coupling, so its gap with that may be too wide.", "Without a U, the gap in r²SCAN of a compound with moments on an open d shell can be several times too narrow.", "By the formula's charges, its Ir has four 5d electrons, and in an octahedron spin–orbit coupling usually leaves such an ion with no moment (J = 0). So the real crystal may well have no moments on Ir, and no order of them. In our tests K₂OsBr₆ and Ba₂YIrO₆ kept their moments even with the coupling, though both are really non-magnetic (Warzanowski et al., doi:10.1103/PhysRevB.108.125120, 2023; and Hammerath et al., arXiv:1707.06027, 2017)."]}, "run_times": {"this_property": ["r²SCAN relaxation in a fixed cell, 6 runs (44 atoms, 90 k-points, spin-polarised): from 68 s (1 step) to 3.2 min (6 steps) on 16 vCPUs (AMD EPYC), summing to 12 min.", "r²SCAN single point with band energies, 3 runs (44 atoms, 90 k-points, bands at 35 k-points, spin-polarised): 69 to 80 s each on 16 vCPUs (AMD EPYC), summing to 3.8 min.", "Together these used 4.3 vCPU-hours."]}}